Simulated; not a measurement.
{"formula": "Ta6MoIr", "space_group": "I4/mmm", "property": "surface energy and work function", "of": {"face": "(1 0 1)", "terminations": ["Ta, with Ta at 0.55 Å and Mo at 1.07 Å beneath it as cut", "Ta, with Ir at 0.52 Å beneath it as cut"]}, "method": {"name": "r²SCAN on a slab", "program": "dft", "known_error": "In our r²SCAN tests, work functions were 0.2 eV too low on average and up to 0.7 (37 faces of 16 crystals), and five elements' mean surface energies within 21% of measurement; compounds' are untested."}, "notes": ["The surface stress is rough: in our test on one face of a metal, it went from 0.8 to 1.9 N/m with the mesh and the thickness.", "The cut breaks 40.9 Ta–Ta (2.83 to 3.40 Å), 9.4 Ta–Ir (2.78 to 3.32 Å), 6.3 Mo–Ir (3.22 Å) and 6.3 Ta–Mo (2.78 Å) bonds per nm², for the two new faces together.", "The slab's two sides differ, so its energy and stress are their means, and any pair of numbers is in the order of the terminations.", "The slab is bare and stoichiometric. A learned potential (PET-OMat) chose its cut and starting positions, from which r²SCAN relaxed it, with its middle held. A reconstruction may have been missed, and no other thickness was tried.", "The values leave out spin–orbit coupling."], "structure": {"cell": {"a": 4.549, "c": 13.212}, "sites": [["Ta", "4e", 0, 0, 0.2485], ["Ta", "8g", 0, 0.5, 0.1213], ["Mo", "2a", 0, 0, 0], ["Ir", "2b", 0, 0, 0.5]], "relaxed_in": "r²SCAN", "starting_structure": "a calculated one from the Alexandria database", "slab": {"atoms": 24, "thickness_A": 12.9, "surface_cell": {"a": 4.55, "b": 7.35, "gamma": 108.0}}}, "values": {"mean_surface_energy_J_per_m2": 3.1, "work_function_eV": [3.81, 3.97], "mean_tensile_surface_stress_averaged_over_directions_N_per_m": 2.5, "outer_atoms_move_out_from_slab_middle_A": [{"Ta": -0.24}, {"Ta": -0.25}]}, "ground_state": {"method": "r²SCAN", "program": "dft", "energy_above_hull_meV_per_atom": 17, "magnetic_order": "none"}, "notes_on_the_results": {"notes": ["Another cut of this face gives 3.17 J/m², as the mean of its two sides.", "Another cut of this face gives 3.24 J/m²."]}, "run_times": {"this_property": ["The learned potential PET-OMat, first guess at the structure, which DFT may not use (8 atoms): 11 s on 4 vCPUs (AMD EPYC).", "The learned potential PET-OMat, screening and relaxations of candidate slabs, 3 runs (at most 112 atoms): from 29 s (1 face) to 2.5 min (14 faces) on 16 vCPUs, summing to 3.4 min.", "r²SCAN relaxation in a fixed cell, 6 runs (cell with vacuum, 6 steps): from 20 s (16 atoms, 64 k-points) to 3.2 min (48 atoms, 24 k-points) on 16 vCPUs, summing to 7.0 min.", "r²SCAN single point, 9 runs: from 14 s (8 atoms, 2,304 k-points) to 3.1 min (8 atoms, 2,349 k-points) on 16 vCPUs, summing to 9.4 min.", "r²SCAN single point, 2 runs: 67 s (16 atoms, 144 k-points, cell with vacuum) and 75 s (8 atoms, 1,440 k-points) on 4 vCPUs (Intel Xeon).", "Together these used 5.5 vCPU-hours.", "These runs were for 6 cuts of its faces together."]}}